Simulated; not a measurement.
{"formula": "Be", "space_group": "P6_3/mmc", "property": "surface energy and work function", "of": {"face": "(1 0 -1 0)", "termination": "Be, with Be at 0.65 Å beneath it as cut"}, "method": {"name": "r²SCAN on a slab", "program": "dft", "known_error": "In our r²SCAN tests, work functions were 0.2 eV too low on average and up to 0.7 (37 faces of 16 crystals), and five elements' mean surface energies within 21% of measurement; compounds' are untested."}, "notes": ["The surface stress is rough: in our test on one face of a metal, it went from 0.8 to 1.9 N/m with the mesh and the thickness.", "The cut breaks 74.3 Be–Be (2.21 to 2.26 Å) bonds per nm², for the two new faces together.", "The slab is bare and stoichiometric. A learned potential (PET-OMat) chose its cut and starting positions, from which r²SCAN relaxed it. A reconstruction may have been missed, and no other thickness was tried."], "caution": "The crystal's structure or ground state is in some doubt; see the notes after the results.", "structure": {"cell": {"a": 2.261, "c": 3.571}, "sites": [["Be", "2c", "1/3", "2/3", 0.25]], "relaxed_in": "r²SCAN", "starting_structure": "a measured one from the Crystallography Open Database", "slab": {"atoms": 16, "thickness_A": 15.7, "surface_cell": {"a": 2.26, "b": 3.57, "gamma": 90.0}}}, "values": {"surface_energy_J_per_m2": 1.97, "work_function_eV": 4.52, "tensile_surface_stress_averaged_over_directions_N_per_m": 0.1, "outer_atoms_move_out_from_slab_middle_A": {"Be": -0.16}}, "measured": ["The measured work function is 4.98 eV, by photoemission, on an evaporated film (Gustafsson et al., Journal of Physics F: Metal Physics, 1974).", "A measured value depends on the face, and on how clean and flat the surface was.", "Measured on Be (hcp, P63/mmc): mean surface energy 1 J/m².", "Measured on Be (P63/mmc): work function 4.98 eV.", "Measured on Be (hcp, P63/mmc): work function 4.98 eV."], "ground_state": {"method": "r²SCAN", "program": "dft", "energy_above_hull_meV_per_atom": 0, "magnetic_order": "none"}, "notes_on_the_results": {"notes": ["The remaining notes are on the crystal's structure and ground state.", "Learned potentials relaxed some other structures of this formula and put them higher, and DFT didn't calculate them, so one may still be lower."]}, "run_times": {"this_property": ["The learned potential PET-OMat, first guess at the structure, which DFT may not use (2 atoms): 9 s on 4 vCPUs (AMD EPYC).", "The learned potential PET-OMat, screening and relaxations of candidate slabs, 3 runs (at most 112 atoms): from 26 s (1 face) to 72 s (12 faces) on 16 vCPUs (AMD EPYC), summing to 2.1 min.", "r²SCAN relaxation in a fixed cell (8 atoms, 256 k-points, cell with vacuum, 4 steps): 7 s on 4 vCPUs (AMD EPYC).", "r²SCAN relaxation in a fixed cell, 2 runs (cell with vacuum, 4 steps): 9 s (16 atoms, 176 k-points) and 13 s (18 atoms, 144 k-points) on 16 vCPUs (AMD EPYC).", "r²SCAN single point, 4 runs: from 5 s (2 atoms, 10,944 k-points) to 20 s (2 atoms, 11,856 k-points) on 4 vCPUs (AMD EPYC), summing to 44 s.", "r²SCAN single point, 2 runs (cell with vacuum): 9 s (16 atoms, 384 k-points) and 17 s (18 atoms, 312 k-points) on 16 vCPUs (AMD EPYC).", "Together these used 51 vCPU-minutes.", "These runs were for 3 cuts of its faces together."]}}